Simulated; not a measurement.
{"formula": "K3Ag2CdBr9", "space_group": "P-3m1", "property": "band gap", "method": {"name": "HSE06, without phonons or spin–orbit coupling", "program": "dft", "known_error": "In our tests HSE06 closed several narrow gaps, of up to 0.3 eV, and an optical one of 0.75 eV. A zero can also be false where the real crystal has a lower symmetry."}, "notes": ["The calculation keeps the crystal's symmetry, so it could miss a gap that needs orbitals or charges to order, or atoms to pair."], "caution": "The crystal's structure or ground state is in some doubt; see the notes after the results.", "structure": {"cell": {"a": 7.569, "c": 9.285}, "sites": [["K", "1a", 0, 0, 0], ["K", "2d", "1/3", "2/3", 0.3375], ["Ag", "2d", "1/3", "2/3", 0.8388], ["Cd", "1b", 0, 0, 0.5], ["Br", "3e", 0.5, 0, 0], ["Br", "6i", 0.1677, 0.8323, 0.6695]], "relaxed_in": "r²SCAN+rVV10", "starting_structure": "a calculated one from the Alexandria database"}, "values": {"band_gap_eV": 0.0}, "ground_state": {"method": "r²SCAN+rVV10", "program": "dft", "energy_above_hull_meV_per_atom": 58, "band_gap_eV": 0.0, "magnetic_order": "none"}, "notes_on_the_results": {"notes": ["The remaining notes are on the crystal's structure and ground state.", "The ground state's Fermi level lies about 0.5 eV below a gap of about 1.5 eV, with 2 holes between them for every 15 atoms.", "By the formula's charges, there are holes on its Ag or its anions, which r²SCAN+rVV10 may spread too far. So the real crystal may have moments or a gap, as most other salts with such holes do in our calculations."]}, "run_times": {"this_property": ["HSE06 single point with band energies (15 atoms, 36 k-points, bands at 4 k-points): 22 s on 16 vCPUs (AMD EPYC).", "HSE06 single point (15 atoms, 36 k-points): 24 s on 16 vCPUs (Intel Xeon).", "Together these used 12 vCPU-minutes."]}}